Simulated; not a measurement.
{"formula": "Mn2PdPt3", "space_group": "Pmc2_1", "property": "relaxed structure and formation energy", "method": {"name": "r²SCAN", "program": "our DFT code", "known_error": "On magnetic metals in our tests, it missed measured formation enthalpies by 0.08 eV per atom and volumes by 2% on average. Its competing phases and elements may have used any of our builds. Put on one zero, their energies agreed within 0.13 meV per atom in nine of ten, but about one magnetic run in fifty ended in another state."}, "notes": ["A learned potential took the relaxation's first steps, and DFT finished it. No distortion of lower symmetry was looked for, except any that an order of spins or orbitals brings, so the crystal may be unstable against one.", "The values with spin–orbit coupling rest on a further run, with no atom moved and the spins started along c. All the others leave it out. In our tests on six compounds, our DFT code and VASP differed by 0.01 eV per atom on average in the coupling's effect on the formation energy.", "The hull is built from a list of measured and predicted phases of these elements, in the same method. Most of those were relaxed by a learned potential and then loosely by DFT, which in a few left the potential's cell as it was.", "In our tests the cohesive energies of 22 transition metals missed by 0.4 eV per atom on average, and a compound carries its elements' errors in proportion.", "The states at the Fermi level are averaged over about 0.1 eV.", "A label such as Mn1 counts that element's sites, in the structure's order.", "The formation energy is relative to antiferromagnetic δ-Mn (lower in r²SCAN than its usual form), fcc Pd (ferromagnetic in r²SCAN, unlike the real metal; the moments lower that metal by about 10 meV per Pd atom) and fcc Pt.", "Our list of phases has no other structure of this formula, so none was compared.", "r²SCAN can give a metal moments that are too large, or that the real one lacks, and can choose the wrong order.", "r²SCAN's large moments on Mn made several metals' volumes over 5% too large in our tests."], "values": {"formation_energy_eV_per_atom": -0.559, "energy_above_hull_meV_per_atom": 7, "cohesive_energy_eV_per_atom": 5.16, "band_gap_eV": 0.0, "states_at_fermi_level_per_eV_per_atom": 0.43, "unenhanced_sommerfeld_coefficient_mJ_per_K2_per_mol_of_atoms": 1.02, "density_g_per_cm3": 14.9, "volume_Å3_per_atom": 14.89, "magnetic_order": "ferrimagnetic", "kind_of_order_is_decided_in_this_method": true, "net_moment_μB_per_formula_unit": 0.02, "formation_energy_with_spin_orbit_eV_per_atom": -0.54, "band_gap_with_spin_orbit_eV": 0.0, "states_at_fermi_level_with_spin_orbit_per_eV_per_atom": 0.45, "dimensions_of_bonding": 3, "is_polar": true, "nearest_neighbours_Å": {"Mn–Pd": 2.69, "Mn–Pt": 2.7}, "neighbours": {"Mn1": "9 Pt at 2.70 to 2.79 Å, 1 Pd at 2.72 Å and 2 Mn at 2.89 Å [cuboctahedron]", "Mn2": "4 Pd (2 at 2.69 and 2 at 2.79 Å), 6 Pt at 2.71 to 2.78 Å and 2 Mn at 2.89 Å [cuboctahedron]", "Pd": "5 Mn (2 at 2.69, 1 at 2.72 and 2 at 2.79 Å), 2 Pd at 2.76 Å and 5 Pt (2 at 2.77, 1 at 2.79 and 2 at 2.80 Å) [cuboctahedron]", "Pt1": "5 Mn (4 at 2.73 and 1 at 2.78 Å), 6 Pt (2 at 2.77, 2 at 2.78 and 2 at 2.81 Å) and 1 Pd at 2.79 Å [cuboctahedron]", "Pt2": "5 Mn (2 at 2.70, 1 at 2.73 and 2 at 2.79 Å) and 7 Pt at 2.76 to 2.81 Å [cuboctahedron]", "Pt3": "5 Mn at 2.71 to 2.78 Å, 4 Pd (2 at 2.77 and 2 at 2.80 Å) and 3 Pt (2 at 2.78 and 1 at 2.80 Å) [cuboctahedron]"}, "lowest_mixture_of_other_formulas": [{"formula": "Mn3Pt5", "space_group": "Cmmm", "share_of_atoms": 0.444, "formation_energy_eV_per_atom": -0.642, "structure_is_by_analogy": true}, {"formula": "MnPdPt", "space_group": "P4/mmm", "share_of_atoms": 0.333, "formation_energy_eV_per_atom": -0.532, "structure_is_from": "our own calculations"}, {"formula": "MnPdPt2", "space_group": "P4/mmm", "share_of_atoms": 0.222, "formation_energy_eV_per_atom": -0.466, "structure_is_from": "Alexandria"}], "energy_above_that_mixture_meV_per_atom": 7}, "structure": {"cell": {"a": 3.939, "b": 8.23, "c": 5.513}, "sites": [["Mn", "2a", 0, 0.1603, 0], ["Mn", "2b", 0.5, 0.341, 0.2743], ["Pd", "2a", 0, 0.4902, 0.0285], ["Pt", "2a", 0, 0.1715, 0.5043], ["Pt", "2b", 0.5, 0.01, 0.2476], ["Pt", "2b", 0.5, 0.33, 0.7702]], "relaxed_in": "r²SCAN", "before_relaxation": {"source": "a calculated one from the Alexandria database", "space_group": "Pmc2_1", "cell": {"a": 3.965, "b": 8.297, "c": 5.523}, "sites": [["Mn", "2a", 0, 0.157, 0], ["Mn", "2b", 0.5, 0.3433, 0.2899], ["Pd", "2a", 0, 0.4874, 0.0453], ["Pt", "2a", 0, 0.1736, 0.5061], ["Pt", "2b", 0.5, 0.0121, 0.2471], ["Pt", "2b", 0.5, 0.3275, 0.7835]]}}, "notes_on_the_results": {"notes": ["Its opposed Mn moments are equal, as in an antiferromagnet, and it counts as ferrimagnetic only because no symmetry relates their sites."]}, "run_times": {"relaxation_and_ground_state": ["The learned potential PET-OMat, first guess at the structure, which DFT may not use (12 atoms): 10 s on 4 vCPUs (AMD EPYC).", "Our DFT code, r²SCAN single point (12 atoms, 48 k-points, spin-polarised): 32 s on 4 vCPUs (Intel Xeon).", "Our DFT code, r²SCAN single point, 24 runs (spin-polarised): from 12 s (12 atoms, 240 k-points, light settings) to 65 s (24 atoms, 120 k-points, light settings) on 16 vCPUs, summing to 12 min.", "Our DFT code, r²SCAN relaxation, 3 runs (spin-polarised): from 19 s (12 atoms, 210 k-points, 5 steps) to 1.9 min (24 atoms, 120 k-points, 7 steps) on 16 vCPUs, summing to 2.6 min.", "Our DFT code, r²SCAN single point with band energies (12 atoms, 500 k-points, bands at 240 k-points, spin-polarised): 2.0 min on 16 vCPUs (Intel Xeon).", "Our DFT code, r²SCAN single point with density of states (12 atoms, 108 k-points, 864-point k-mesh for the density of states, spin-polarised): 18 s on 16 vCPUs (AMD EPYC).", "Our DFT code, r²SCAN+SOC single point with density of states (12 atoms, 108 k-points, 864-point k-mesh for the density of states): 2.0 min on 16 vCPUs (Intel Xeon).", "Together these used 5.2 vCPU-hours."]}}